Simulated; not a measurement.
{"formula": "Zn3TeO6", "space_group": "C2/c", "property": "elastic stiffness", "method": {"name": "r²SCAN, from the stresses under strains of about 1% with the atoms relaxed, at 0 K", "program": "dft", "known_error": "In our tests of r²SCAN on semiconductors and insulators without moments, the bulk modulus was typically 6% from the measured one (167 crystals), and the shear modulus 4%, mostly too high (57)."}, "notes": ["The constants are the independent ones, in Voigt's notation, with x along a and y in the plane of a and b.", "The first three moduli are a polycrystal's, as Hill's means of Reuss's and Voigt's bounds, and they give the sound speeds and the Debye temperature. The hydrostatic bulk modulus is a single crystal's, in the limit of zero pressure. The minimum conductivity is Cahill's estimate of what vibrations alone would carry in the same solid fully disordered, at high temperature, and isn't the crystal's.", "An elastically stable crystal can still have unstable vibrations.", "The values leave out spin–orbit coupling.", "The remaining notes are on the crystal's structure and ground state.", "A crystal with this formula and space group has been made, but this one began from another, predicted structure, and needn't have the same arrangement of atoms.", "The gap of an oxide of Zn, Cd, In or tetravalent Sn in r²SCAN is often half the real one."], "structure": {"cell": {"a": 9.657, "b": 8.991, "c": 5.336, "beta": 97.38}, "sites": [["Zn", "4e", 0, 0.0864, 0.25], ["Zn", "8f", 0.185, 0.4028, 0.2981], ["Te", "4e", 0, 0.7377, 0.25], ["O", "8f", 0.1044, 0.2472, 0.0784], ["O", "8f", 0.1108, 0.0985, 0.6295], ["O", "8f", 0.1254, 0.4064, 0.6382]], "relaxed_in": "r²SCAN", "starting_structure": "a guess, made by putting other elements into another crystal's structure, and relaxing or resizing it with learned potentials"}, "values": {"bulk_modulus_GPa": 152, "shear_modulus_GPa": 52.5, "young_modulus_GPa": 141, "poisson_ratio": 0.35, "elastically_stable": true, "elastic_constants_GPa": {"C11": 220, "C12": 103, "C13": 104, "C22": 261, "C23": 114, "C33": 253, "C44": 73.3, "C55": 43.2, "C66": 30.7, "C15": -2.2, "C25": 16.0, "C35": -22.0, "C46": 5.8}, "density_g_per_cm3": 6.07, "hydrostatic_bulk_modulus_GPa": 152, "bulk_modulus_bounds_GPa": [152, 153], "shear_modulus_bounds_GPa": [48.0, 57.0], "universal_anisotropy_index": 0.95, "bulk_over_shear_modulus": 2.9, "young_moduli_along_x_y_z_GPa": [162, 178, 168], "linear_compressibilities_along_x_y_z_per_TPa": [2.72, 1.83, 2.05], "longitudinal_sound_speed_km_per_s": 6.05, "transverse_sound_speed_km_per_s": 2.94, "mean_sound_speed_km_per_s": 3.3, "debye_temperature_K": 436, "minimum_lattice_thermal_conductivity_W_per_m_K": 1.3}, "ground_state": {"method": "r²SCAN", "program": "dft", "energy_above_hull_meV_per_atom": 0, "magnetic_order": "none"}, "notes_on_the_results": {"notes": ["The remaining notes are on the crystal's structure and ground state.", "Another structure of this formula, a measured one (COD 2211529) in space group C2/c too but with its atoms arranged differently, lies 6 meV per atom above the crystal."]}, "run_times": {"this_property": ["r²SCAN relaxation in a fixed cell for the elastic constants, 9 runs (20 atoms, 90 k-points): from 10 s (2 steps) to 20 s (5 steps) on 16 vCPUs (AMD EPYC), summing to 2.5 min."]}}